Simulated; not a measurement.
{"formula": "Zr4SiTe5", "space_group": "C2/m", "property": "band gap", "method": {"name": "HSE06, without phonons or spin–orbit coupling, but for the values that name the coupling", "program": "dft", "known_error": "In our tests HSE06 closed several narrow gaps, of up to 0.3 eV, and an optical one of 0.75 eV. A zero can also be false where the real crystal has a lower symmetry."}, "notes": ["The calculation keeps the crystal's symmetry, so it could miss a gap that needs orbitals or charges to order, or atoms to pair."], "values": {"band_gap_eV": 0.0, "band_gap_with_spin_orbit_eV": 0.0}, "structure": {"cell": {"a": 17.491, "b": 3.915, "c": 8.102, "beta": 102.05}, "sites": [["Zr", "4i", 0.1549, 0, 0.0728], ["Zr", "4i", 0.5001, 0, 0.2263], ["Si", "2a", 0, 0, 0], ["Te", "2c", 0, 0, 0.5], ["Te", "4i", 0.3296, 0, 0.1864], ["Te", "4i", 0.3331, 0, 0.6622]], "relaxed_in": "r²SCAN+rVV10", "starting_structure": "a calculated one from the Alexandria database"}, "ground_state": {"method": "r²SCAN+rVV10", "program": "dft", "energy_above_hull_meV_per_atom": 50, "band_gap_eV": 0.0, "band_gap_with_spin_orbit_eV": 0.0, "magnetic_order": "none"}, "notes_on_the_results": {"notes": ["When HSE06 is made self-consistent with spin–orbit coupling, there is still no gap."]}, "run_times": {"this_property": ["HSE06 single point with band energies (10 atoms, 80 k-points, bands at 11 k-points): 41 s on 16 vCPUs (AMD EPYC).", "r²SCAN+SOC single point with band energies (10 atoms, 108 k-points, with a search for the band edges over many further k-points): 40 s on 16 vCPUs (AMD EPYC).", "HSE06+SOC single point with band energies (10 atoms, 80 k-points, bands at 4 k-points): 3.4 min on 32 vCPUs (AMD EPYC).", "r²SCAN single point (10 atoms, 36 k-points): 7 s on 4 vCPUs (Intel Xeon).", "r²SCAN single point (10 atoms, 405 k-points): 11 s on 16 vCPUs (AMD EPYC).", "r²SCAN single point with band energies (10 atoms, 200 k-points, bands at 239 k-points): 16 s on 16 vCPUs (AMD EPYC).", "Together these used 2.3 vCPU-hours."]}}